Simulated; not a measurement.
{"formula": "Li3Cu2HP4O14", "space_group": "P-1", "property": "Bader charges", "method": {"name": "r²SCAN+U (U = 3 eV on Cu), with Bader's analysis of the density", "program": "our DFT code", "known_error": "In our tests on over 100 crystals, our DFT code's and VASP's mean charges of an element differed by 0.01 e in the median, and by about 0.3 e at most, in perchlorates, where our DFT code's match a calculation with all the electrons."}, "notes": ["Sites are numbered by element in the order of the structure's list, and are given only where an element's atoms differ by 0.05 e or more.", "A Bader charge is not an oxidation state: in a salt it's usually smaller, and in an alloy it also counts how the atoms share the space.", "Our own script averages the atoms' charges, and gives any maximum of the density on a bond between two like atoms of a non-metal or metalloid to those atoms.", "The remaining notes are on the crystal's structure and ground state.", "In our tests on ten oxides and oxychlorides of divalent Cu, the gap in r²SCAN with a U missed measured ones by 0.4 eV on average, and was from 1.0 too narrow to 0.4 too wide.", "r²SCAN+U can choose the wrong magnetic order, or give one to a crystal that really has none."], "caution": "The crystal's structure or ground state is in some doubt; see the notes after the results.", "values": {"mean_charges_e": {"Li": 0.92, "Cu": 1.31, "H": 0.67, "P": 3.86, "O": -1.54}, "charges_of_unlike_sites_e": {"O1": -1.51, "O2": -1.6, "O3": -1.5, "O4": -1.6, "O5": -1.51, "O6": -1.5, "O7": -1.52}, "mean_basin_volumes_Å3": {"Li": 3.2, "Cu": 10.9, "H": 1.0, "P": 2.8, "O": 15.8}}, "structure": {"cell": {"a": 4.847, "b": 4.996, "c": 13.002, "alpha": 83.34, "beta": 74.76, "gamma": 61.71}, "sites": [["Li", "1a", 0, 0, 0], ["Li", "2i", 0.3698, 0.718, 0.4285], ["Cu", "2i", 0.1753, 1.0501, 0.7531], ["H", "1d", 0.5, 0, 0], ["P", "2i", 0.1025, 0.3545, 0.352], ["P", "2i", 0.2745, 0.3608, 0.1283], ["O", "2i", 0.1115, 0.66, 0.3373], ["O", "2i", 0.0607, 0.2911, 0.2373], ["O", "2i", 0.1246, 0.7031, 0.1197], ["O", "2i", 0.1892, 0.635, 0.5689], ["O", "2i", 0.25, 0.2099, 0.0388], ["O", "2i", 0.3826, 0.7807, 0.8584], ["O", "2i", 0.4231, 0.087, 0.3651]], "relaxed_in": "r²SCAN+U (U = 3 eV on Cu)", "starting_structure": "a calculated one from the Open Quantum Materials Database"}, "ground_state": {"method": "r²SCAN+U", "program": "our DFT code", "energy_above_hull_meV_per_atom": 31, "magnetic_order": "antiferromagnetic"}, "notes_on_the_results": {"notes": ["The remaining notes are on the crystal's structure and ground state.", "The crystal's relaxation moved far from the starting structure."]}, "run_times": {"this_property": ["Our DFT code, r²SCAN+U single point with Bader charges (48 atoms, 96 k-points, spin-polarised): 1.8 min on 16 vCPUs (Intel Xeon)."]}}